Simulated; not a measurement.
{"formula": "Cs2TlAgBr6", "space_group": "Fm-3m", "property": "relaxed structure and ground state", "method": {"name": "revPBE", "program": "dft", "in_general": "The crystal is relaxed with density functional theory in a plane-wave PAW code, using revPBE, a GGA functional, with spin. DFT starts from a learned potential's guess (PET-MAD or PET-OMat) where that lies near the starting structure, and from the starting structure too where the guess goes far. A few collinear magnetic orders are tried wherever a moment survives, and the relaxation keeps the starting symmetry unless such an order lowers it. All this is at 0 K, for perfectly ordered crystals, without zero-point energy, spin–orbit coupling, a Hubbard U or long-range dispersion forces."}, "values": {"volume_Å3_per_atom": 38.47, "density_g_per_cm3": 4.56, "formation_energy_eV_per_atom": -1.015, "band_gap_eV": 0.0, "magnetic_order": "none"}, "structure": {"cell": {"a": 11.545}, "sites": [["Cs", "8c", 0.25, 0.25, 0.25], ["Tl", "4a", 0, 0, 0], ["Ag", "4b", 0.5, 0.5, 0.5], ["Br", "24e", 0.2512, 0, 0]], "relaxed_in": "revPBE", "starting_structure": "a calculated one from the Materials Project", "before_relaxation": {"space_group": "Fm-3m", "cell": {"a": 11.148}, "sites": [["Cs", "8c", 0.25, 0.25, 0.25], ["Tl", "4a", 0, 0, 0], ["Ag", "4b", 0.5, 0.5, 0.5], ["Br", "24e", 0.2515, 0, 0]]}}, "notes_on_the_results": {"notes": ["Relaxed Cs₂TlAgBr₆: space group Fm-3m, 10 atoms in the primitive cell, 38.47 Å³ per atom, 4.56 g/cm³", "Neighbours: Cs has 12 Br at 4.08 Å [CsBr₁₂ cuboctahedron]. Tl has 6 Br at 2.90 Å [TlBr₆ octahedron]. Ag has 6 Br at 2.87 Å [AgBr₆ octahedron]. Br has 1 Ag at 2.87 Å, 1 Tl at 2.90 Å (Ag–Br–Tl 180°) and 4 Cs at 4.08 Å.", "Formation energy: −1.015 eV per atom, from bcc Cs (space group Im-3m), hcp Tl (space group P6_3/mmc), fcc Ag (space group Fm-3m) and solid Br₂ (space group Cmce).", "Magnetism: no moments. No lower state came from starting with parallel spins.", "Band gap (revPBE): none, as the valence and conduction bands overlap, by at least 0.17 eV. The density of states at the Fermi level, averaged over about 0.1 eV, is 0.22 per eV per atom."]}, "run_times": {"this_calculation": ["revPBE single point, 4 runs (10 atoms): from 4 s (4×4×4 k-mesh, light settings) to 6 s (4×4×4 k-mesh, spin-polarised, light settings) on 4 vCPUs (AMD EPYC), summing to 19 s.", "revPBE relaxation, 3 runs (10 atoms): from 6 s (5×5×5 k-mesh, 2 steps) to 9 s (6×6×6 k-mesh, 4 steps) on 4 vCPUs (AMD EPYC), summing to 23 s.", "revPBE single point with band energies, 3 runs (10 atoms, 5×5×5 k-mesh): from 5 s (bands at 15 k-points) to 8 s (bands at 29 k-points) on 4 vCPUs (AMD EPYC), summing to 18 s.", "revPBE single point with band energies (10 atoms, 5×5×5 k-mesh, bands at 97 k-points): 7 s on 16 vCPUs (AMD EPYC).", "Together these used 5.9 vCPU-minutes."]}}